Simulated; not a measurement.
{"formula": "Pt2GaSn", "space_group": "Pnma", "property": "electric field gradients and quadrupole couplings", "method": {"name": "r²SCAN", "program": "dft", "known_error": "These runs use's own PAW data, which differ from the ground state's."}, "notes": ["The gradients are for atoms at rest. Vzz is the tensor's principal value of largest size. A coupling is the size of eQVzz/h, for the isotope's tabulated quadrupole moment Q (Stone, IAEA, INDC(NDS)-0833, 2021).", "Spin–orbit coupling is left out, which can move the gradients at and beside Pt and Sn. In our tests it moved some heavy elements' by next to nothing, and Bi's in Bi₂Se₃ by over half.", "We haven't compared a gradient at Pt with measurement, so the known error doesn't cover it."], "caution": "Some of these results are doubtful; see the notes after them.", "structure": {"cell": {"a": 6.623, "b": 5.479, "c": 8.046}, "sites": [["Pt", "8d", 0.21, 0.0019, 0.1049], ["Ga", "4c", 0.3828, 0.25, 0.3418], ["Sn", "4c", 0.4327, 0.25, 0.8714]], "relaxed_in": "r²SCAN", "starting_structure": "a calculated one from the Alexandria database"}, "values": {"sites": {"Pt": {"Vzz_1e21_V_per_m2": -24.4, "asymmetry": 0.22, "Vzz_axis": "along b (towards a neighbouring Pt)"}, "Ga": {"Vzz_1e21_V_per_m2": -6.41, "asymmetry": 0.06, "isotope": "69Ga", "quadrupole_coupling_size_MHz": 26.5, "highest_NQR_line_MHz": 13.3}, "Sn": {"Vzz_1e21_V_per_m2": 7.61, "asymmetry": 0.19}}}, "ground_state": {"method": "r²SCAN", "program": "dft", "energy_above_hull_meV_per_atom": 13, "magnetic_order": "none"}, "notes_on_the_results": {"notes": ["By Löwdin's projections in the DFT code, Pt's d orbitals hold 9.02 electrons, and dxy + dx²−y² − (dxz + dyz)/2 − dz² is +0.10, with z along the axis of Vzz. These counts move charge from anions to cations, so they compare only between sites with like neighbours, and to about 0.03 electron. A positive imbalance makes Vzz more positive, but uneven p orbitals, which aren't counted, often outweigh it.", "The gradient at Pt is what is left of large parts that cancel.", "At Ga and Sn, a coarser mesh of k-points may change the gradient by up to a quarter, or by 0.04 × 10²¹ V/m² where it is small."]}, "run_times": {"this_property": ["r²SCAN single point with electric field gradients (16 atoms, 648 k-points): 2.7 min on 4 vCPUs (Intel Xeon).", "r²SCAN single point with electric field gradients on a coarser k-mesh as a check (16 atoms, 300 k-points): 51 s on 4 vCPUs (Intel Xeon).", "r²SCAN single point (16 atoms, 300 k-points): 15 s on 16 vCPUs (AMD EPYC).", "Together these used 18 vCPU-minutes."]}}